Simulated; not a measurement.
{"formula": "Sn2Ta2O7", "space_group": "Fd-3m", "property": "the gap and the moments in HISS, a hybrid with two range separations", "method": {"name": "a middle-range hybrid, starting from the crystal as relaxed in r²SCAN", "program": "dft", "run_in": "HISS", "in_general": "HISS has exact exchange only at middle range (Lucero et al., 2012). Spin–orbit coupling and zero-point motion are left out. Allowing for those, in our tests it usually beat HSE06 in main-group semiconductors above 1.5 eV (tetrahedral ones mostly within 0.3), copper and silver halides, and wide-gap ionic crystals, though there it stays too narrow. Narrower gaps were too wide, and transition-metal oxides' by up to 3 eV. The DFT code gives the levels and the moments, and our own scripts find the band edges among them.", "caveats": ["The authors of HISS fitted its three parameters partly to the band gaps of a small set of solids, and this crystal may have been among them."]}, "notes": ["The DFT code calculated the crystal as relaxed in r²SCAN, with no atom moved, in HISS, which has exact exchange only at middle range, on PBE: at most 36%, where two electrons are 0.8 Å apart, and none where they meet or are far apart."], "structure": {"origin_choice": 2, "cell": {"a": 10.629}, "sites": [["Sn", "16c", 0, 0, 0], ["Ta", "16d", 0.5, 0.5, 0.5], ["O", "8a", 0.125, 0.125, 0.125], ["O", "48f", 0.4377, 0.125, 0.125]], "relaxed_in": "r²SCAN", "starting_structure": "a calculated one from the Materials Project"}, "values": {"band_gap_by_HISS_in_eV": 2.66, "excess_of_the_least_direct_gap_over_the_band_gap_by_HISS_in_eV": 0.15}, "notes_on_the_results": {"notes": ["Band gap (HISS): 2.66 eV, indirect, from L to Γ. The least direct gap is 2.80 eV, at L. r²SCAN's own gap is 1.65 eV, and its least direct gap is 1.80 eV."]}, "run_times": {"this_calculation": ["HISS single point with band energies (22 atoms, 3×3×3 k-mesh, bands at 3 k-points): 2.9 min on 16 vCPUs (Intel Xeon)."]}}